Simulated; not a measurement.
{"step": "MoCl3* → MoCl2* + Cl*", "covered_by": "Si*, 24 in the cell, or 17.7 a nm²", "face": "Mo₃Si(110)", "about": "Part of a network of reactions for the thermal atomic layer deposition of Mo3Si on itself. The slab was cut from the crystal at rev-vdW-DF2's lattice (a = 4.891 Å), and is 6.7 Å thick, with its lowest 44% of atoms held and Si outermost. In rev-vdW-DF2 it had the lowest surface energy of 15 endings of 5 low-index faces that aren't polar, each in its smallest cell, at chemical potentials midway between those of the film's equilibria with its two neighbouring solids. In rev-vdW-DF2's tests of this slab with Cl, CO and an adatom, a finer k-mesh than the energies' moved an energy of adsorption by up to 0.008 eV (0.5%), a wider cell (where the site was the same) by 0.005 eV (0.3%), and more held layers by 0.05 eV (3.1%), where the percentages are of those energies' mean size.", "method": "Plane-wave PAW DFT in our DFT code. rev-vdW-DF2 made the structures and vibrations, from starts that learned potentials proposed, and r²SCAN+rVV10, optB88-vdW and RPBE are single points on those structures. optB88-vdW is close kin to rev-vdW-DF2, so their agreement shows little. RPBE has no dispersion, so it binds large fragments too weakly, to the slab and to each other. A star marks what is adsorbed. Energies are electronic, with no zero-point energy unless they say so. PET-MAD ran with D3 dispersion. The slab is Mo48Si24, with its lowest 32 atoms held, in a cell of 1.35 nm² by 25 Å, with a dipole correction. Its k-mesh is 2×2 shifted for structures and 3×3 shifted for energies, which are extrapolated from a Gaussian smearing of 0.2 eV. Each energy had a search for lower electronic states. rev-vdW-DF2's also tested for a magnet, and the other methods have spin only where it found one. In a bond or a structure the slab's atoms are marked (s) and the layer's (l), and z is from the slab's highest atom under the layer alone. Atoms count as bonded within 1.22 times the sum of their covalent radii plus 0.1 Å, and hollows of different stacking aren't told apart. Wavenumbers are with the slab held still, so by the reduced mass the stretch of a bond to one of its atoms is too low, by up to about half where that atom is much the lighter. The layer is held still too, so the stretch of a heavy atom's bond to one of its light atoms can be several times too low. The layer serves as the surface. Its atoms stay near their places in the lowest arrangement found in which all touch the slab, and none of the slab's moves by over about 1.8 Å. Each energy is taken against that layer alone. Whatever the equation names is added to the whole layer. Whether such a layer would form, or last at a process's temperature, isn't tested here. Each reactant and product is at its lowest found, in a cell of its own with the whole layer.", "the_layer_alone_in_rev-vdW-DF2": {"copies_by_their_bonds": {"Si to 1 Si": 7, "Si to 3 Mo and 2 Si": 5, "Si to 2 Mo and 2 Si": 4, "Si to 1 Mo": 3, "Si to 2 Mo and 1 Si": 2, "Si to 3 Mo and 1 Si": 2, "Si to 3 Mo and 3 Si": 1}, "contacts_of_bonding_length_between_copies": {"Si–Si": 40}}, "search": "The learned potential PET-MAD began 18 scans and 40 guesses with the bonds half made, and refined the lowest. DFT tried 3 of its lowest paths, and a lower one may exist. Moves between sites are taken to be faster than the step.", "known_errors": ["Against 15 barriers of small molecules on Ru, Rh, Ir and NiAl, derived from measurements (three are those of functionals that match molecular beams, one of them RPBE), the mean absolute error was 0.41 eV (46% of the mean size) in rev-vdW-DF2, 0.50 (55%) in r²SCAN+rVV10, 0.35 (39%) in optB88-vdW and 0.16 (18%) in RPBE. On average rev-vdW-DF2 put the 7 from the gas 0.56 eV (77%) too low, the 5 splittings on the surface 0.29 eV (31%) too low and the 3 recombinations 0.28 eV (22%) too high. In rev-vdW-DF2, 29 differences between them of over 0.2 eV (0.87 on average) were 58% off, and 86% had the right sign. So rev-vdW-DF2 missed our pass mark (0.2 eV and 25%, with differences under 50% off and 85% right in sign). RPBE met it. Trends between faces are barely tested. No measured case had a halogen, a precursor or a large ligand, or was on Mo or a silicide.", "In all 26 whole reactions that were checked against tabulated enthalpies (of metal halides, carbonyls and RuO₄), all four methods put the way from the gaseous precursor to the film too far uphill, by a mean 1.6 to 1.9 eV a molecule (47% to 57% of the mean size). Their spread doesn't show this error, and how it's shared among the steps is unknown.", "That check is of clean faces. Among spectators only two values were checked, water's binding among O on Ru and CO's barrier to burning among O on Rh (with 0.44 of a layer, against the measured 0.5), and the mean absolute error was 0.18 eV (20% of the mean size) in rev-vdW-DF2, 0.33 (37%) in r²SCAN+rVV10, 0.18 (21%) in optB88-vdW and 0.27 (30%) in RPBE. These are too few for a pass.", "A lower arrangement may exist. A fragment that is no step's reactant has seldom had such a start.", "Of 161 random states and tops on covered faces, a search twice as long from another seed found one lower by over 0.1 eV for 29 (18%), by 1.12 eV at most, and only a higher one for 25. It found one for 1 of the 2 that had none.", "In 14 random cases with no spin in the narrower cells, VASP's r²SCAN+rVV10 gave the saddles' heights over their two ends within 0.008 eV of this program's on average (1.0% of their mean size), and 0.04 eV at worst."], "outcome": "The top is a saddle that was converged on DFT's forces, with a negative curvature along its mode. DFT relaxations from its two sides gave the structures before and after it. Those could stop at 0.05 eV/Å, so either may be a shelf and no true minimum.", "top_above_the_reactants_eV": {"covered": {"rev-vdW-DF2": 0.15, "r²SCAN+rVV10": 0.26, "optB88-vdW": 0.13, "RPBE": 0.05, "range": "0.21 eV, 142% of their mean size (0.13 eV without RPBE)"}, "clean": {"rev-vdW-DF2": 0.2, "r²SCAN+rVV10": 0.22, "optB88-vdW": 0.2, "RPBE": 0.2}}, "top_above_the_products_eV": {"covered": {"rev-vdW-DF2": 0.85, "r²SCAN+rVV10": 0.87, "optB88-vdW": 0.76, "RPBE": 0.76, "range": "0.11 eV, 14% of their mean size (0.11 eV without RPBE)"}, "clean": {"rev-vdW-DF2": 0.2, "r²SCAN+rVV10": 0.24, "optB88-vdW": 0.19, "RPBE": 0.25}}, "reaction_energy_eV": {"covered": {"rev-vdW-DF2": -0.7, "r²SCAN+rVV10": -0.61, "optB88-vdW": -0.63, "RPBE": -0.71, "range": "0.10 eV, 15% of their mean size (0.09 eV without RPBE)", "signs": "agree"}, "clean": {"rev-vdW-DF2": 0.0, "r²SCAN+rVV10": -0.02, "optB88-vdW": 0.01, "RPBE": -0.05}}, "rise_of_the_top_from_the_clean_face_eV": {"rev-vdW-DF2": 0.38, "r²SCAN+rVV10": 0.28, "optB88-vdW": 0.35, "RPBE": 0.06, "range": "0.32 eV, 120% of their mean size (0.10 eV without RPBE)", "signs": "agree"}, "rates": {"about": "By transition-state theory, at kT/h over the highest in free energy of the top and the two sides, with no tunnelling, diffusion or count of equivalent paths. Where two fragments meet, a constant is per site, and is to be multiplied by both coverages. The adsorbate's atoms vibrate harmonically on a rigid slab, with imaginary modes and those under 50 cm⁻¹ raised to that, which understates the entropy of what is loosely bound. They leave out the layer's own vibrations and the entropy of its arrangements.", "°C": [200, 300, 400], "forward": {"rev-vdW-DF2_zero_point_change_to_the_top_eV": -0.01, "rev-vdW-DF2_prefactor_over_the_top_at_300_°C_per_s": "3.1e+12", "log10_rate_constant_per_s": {"rev-vdW-DF2": [10.9, 11.2, 11.4], "r²SCAN+rVV10": [9.8, 10.2, 10.6], "optB88-vdW": [11.1, 11.4, 11.6], "RPBE": [12.0, 12.1, 12.1], "range": [2.2, 1.9, 1.5], "range_without_RPBE": [1.3, 1.2, 1.0]}}, "backward": {"rev-vdW-DF2_zero_point_change_to_the_top_eV": -0.01, "rev-vdW-DF2_prefactor_over_the_top_at_300_°C_per_s": "1.8e+12", "log10_rate_constant_per_s": {"rev-vdW-DF2": [3.3, 4.8, 5.9], "r²SCAN+rVV10": [3.0, 4.6, 5.8], "optB88-vdW": [4.3, 5.7, 6.7], "RPBE": [4.2, 5.6, 6.6], "range": [1.3, 1.1, 0.9], "range_without_RPBE": [1.3, 1.1, 0.9]}}}, "in_rev-vdW-DF2": {"apart": {"MoCl3*": "Mo to 5 Si; Cl to 1 Si (×2)", "MoCl2*": "Mo to 1 Mo and 6 Si; Cl to 1 Si", "Cl*": "Cl to 1 Si"}, "along_the_path": {"before": {"eV_against_the_top_on_the_structures_mesh": -0.11, "parting_Mo1–Cl3_Å": 2.61, "bonded": "Mo to 5 Si; Cl to 1 Si (×2)"}, "top": {"eV_against_the_top_on_the_structures_mesh": 0.0, "parting_Mo1–Cl3_Å": 3.14, "bonded": "Mo to 5 Si; Cl to 1 Si (×2)"}, "after": {"eV_against_the_top_on_the_structures_mesh": -0.05, "parting_Mo1–Cl3_Å": 3.73, "bonded": "Mo to 5 Si; Cl to 1 Si (×2)"}}, "at_the_top": {"bonds_to_the_slab_Å": {"Mo1–Si(l)": [2.43, 2.46, 2.5, 2.52, 2.6], "Cl2–Si(l)": [2.28], "Cl3–Si(l)": [2.15]}, "own_bonds_Å": {"Mo1–Cl2": 2.62, "Mo1–Cl4": 2.42}, "bader_charge_e": -1.32, "bader_charges_e": {"Mo1": 0.57, "Cl2": -0.64, "Cl3": -0.69, "Cl4": -0.56}, "work_function_eV": {"the_layer_alone": 4.65, "with_it": 5.21}, "wavenumbers_cm-1": "24i 63 66 92 107 126 152 182 203 264 277 304", "structure_Å": "Mo1 0.00 0.00 3.18; Cl2 1.86 0.75 4.86; Cl3 -2.70 -0.41 4.72; Cl4 0.35 -2.25 3.99; Si(l) -0.68 1.00 0.87; Si(l) -2.37 -0.52 2.60; Si(l) 2.18 0.91 2.61; Si(l) -0.78 2.32 2.91; Si(l) 0.49 -1.20 1.03"}}, "notes": ["The clean face's top is no saddle."], "doubts": ["Some of these results are doubtful; see the notes after them."], "notes_on_the_results": {"doubts": ["MoCl3* moves an atom of the slab or the layer by 0.9 Å, so it doesn't simply lie on the face as that was cut.", "In rev-vdW-DF2 2 of 5 starts of MoCl3* didn't stay as they were. The lowest of those became MoCl2* + Cl*, 0.38 eV below the given state, which may be short-lived.", "MoCl2* moves an atom of the slab or the layer by 1.04 Å, so it doesn't simply lie on the face as that was cut.", "In rev-vdW-DF2 1 of 5 starts of MoCl2* didn't stay as they were. The lowest of those became MoCl* + Cl*, 0.02 eV above the given state, which may be short-lived.", "The top moves distant atoms of the slab or the layer by up to 0.45 Å, so its energy may include a change of the face itself."]}, "run_times": ["a search for a fragment's layers with the learned potential PET-MAD (104 atoms): 2,033 s on 16 vCPUs (AMD EPYC).", "anneals by molecular dynamics, and relaxations with a learned potential, and not DFT (96 atoms): 96 s on one shared H100.", "relaxations with a learned potential, and not DFT (96 atoms): 3 s on one shared H100.", "rev-vdW-DF2 relaxation of a slab in our DFT code, 5 runs (96 atoms): 106 to 278 s each on 16 vCPUs (AMD EPYC).", "rev-vdW-DF2 single point on a slab in our DFT code, with a search for lower electronic states, 4 runs (96 to 100 atoms): 51 to 782 s each on 16 vCPUs (AMD EPYC, Intel Xeon).", "a search for a fragment's poses with the learned potential PET-MAD (100 atoms): 1,029 s on 16 vCPUs (Intel Xeon).", "a search for a step's saddles with the learned potential PET-MAD (100 atoms): 781 s on 16 vCPUs (AMD EPYC).", "rev-vdW-DF2 search for a saddle and its ends in our DFT code, with the learned potential PET-MAD choosing the steps (100 atoms): 1,511 s on 16 vCPUs (Intel Xeon).", "r²SCAN+rVV10 single point on a slab in our DFT code, with a search for lower electronic states, 2 runs (96 to 100 atoms): 280 to 646 s each on 16 vCPUs (AMD EPYC, Intel Xeon).", "optB88-vdW single point on a slab in our DFT code, with a search for lower electronic states, 2 runs (96 to 100 atoms): 88 to 119 s each on 16 vCPUs (AMD EPYC, Intel Xeon).", "RPBE single point on a slab in our DFT code, with a search for lower electronic states, 2 runs (96 to 100 atoms): 63 to 95 s each on 16 vCPUs (Intel Xeon).", "rev-vdW-DF2 force constants of an adsorbate by finite differences in our DFT code (100 atoms): 310 s on 16 vCPUs (AMD EPYC)."]}